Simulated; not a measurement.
{"formula": "Rb2W2O7", "space_group": "P2_1/c", "property": "electronic permittivity and Born charges", "method": {"name": "HSE06 perturbation theory, with the ions held, on the structure from r²SCAN", "program": "dft", "known_error": "In our tests of HSE06 on 19 crystals without moments, the electronic permittivity was typically 2% from the measured one, and at worst 35% too low."}, "notes": ["The indices and the reflectance, at normal incidence, hold well below the gap and above the vibrations, and the polarisability is by Clausius and Mossotti's relation. A single permittivity is a mean over directions, and the single index and the reflectance follow from the mean electronic permittivity. The principal indices are listed lowest first, and the birefringence is their spread.", "Tensors have x along a and y in the plane of a and b, and a Born tensor is that of the atom at its site's listed position, with a row for each direction of the field. An element's sites are numbered in the structure's order.", "The structure's stability wasn't tested in HSE06.", "The values leave out spin–orbit coupling.", "The remaining notes are on the crystal's structure and ground state.", "The gap in r²SCAN is typically 20 to 30% too narrow, by our tests."], "caution": "Some of these results are doubtful; see the notes after them.", "values": {"electronic_permittivity": 3.56, "refractive_index": 1.89, "principal_refractive_indices": [1.764, 1.918, 1.973], "birefringence": 0.209, "reflectance_below_the_gap": 0.094, "electronic_polarisability_Å3_per_formula_unit": 18.7, "electronic_permittivity_tensor": [[3.68, 0, -0.02], [0, 3.11, 0], [-0.02, 0, 3.89]], "born_charges_e": [{"site": "Rb", "mean": 1.34, "tensor": [[1.29, 0.01, -0.03], [0, 1.43, 0.11], [0, -0.12, 1.28]]}, {"site": "W", "mean": 6.57, "tensor": [[7.26, -0.18, -0.07], [-0.37, 4.57, -0.16], [0, -0.36, 7.88]]}, {"site": "O1", "mean": -2.86, "tensor": [[-1.36, 0.25, -0.33], [0.2, -1.57, 1.55], [-0.56, 2.37, -5.63]]}, {"site": "O2", "mean": -2.24, "tensor": [[-1.31, -0.12, 0.3], [-0.09, -1.57, 0.27], [0.4, 0.61, -3.83]]}, {"site": "O3", "mean": -1.84, "tensor": [[-1.25, 0.26, -0.12], [0.3, -2.92, 0.6], [-0.2, 0.75, -1.34]]}, {"site": "O4", "mean": -2.4, "tensor": [[-5.31, -0.16, 0.09], [-0.27, -0.73, 0.02], [0.07, -0.04, -1.17]]}]}, "structure": {"cell": {"a": 3.955, "b": 14.24, "c": 6.049, "beta": 90.43}, "sites": [["Rb", "4e", 0.4874, 0.172, 0.1717], ["W", "4e", 0.0575, 0.5622, 0.7837], ["O", "2a", 0, 0, 0], ["O", "4e", 0.006, 0.5779, 0.0871], ["O", "4e", 0.0054, 0.6794, 0.6948], ["O", "4e", 0.491, 0.0532, 0.7236]], "relaxed_in": "r²SCAN", "starting_structure": "a calculated one from the Materials Project"}, "ground_state": {"method": "r²SCAN", "program": "dft", "energy_above_hull_meV_per_atom": 0, "magnetic_order": "none"}, "notes_on_the_results": {"notes": ["Those differ slightly, which adds to the error of any difference between the runs, and can by itself fail a check.", "The field's k-mesh was a little too coarse. So HSE06's response is corrected by two thirds of the change that r²SCAN shows from that mesh to a converged one, since HSE06's electronic permittivity changed by about that share in our tests. Uncorrected, the mean electronic permittivity is 3.52.", "The remaining notes are on the crystal's structure and ground state.", "Learned potentials relaxed some other structures of this formula and put them higher, and DFT didn't calculate them, so one may still be lower."]}, "run_times": {"this_property": ["HSE06 single point (22 atoms, 8 k-points): 22 s on 16 vCPUs (Intel Xeon).", "HSE06 DFPT permittivity and Born charges with their ground state (22 atoms, 8 k-points): 5.5 min on 16 vCPUs (AMD EPYC).", "r²SCAN DFPT permittivity and Born charges with their ground state (22 atoms, 8 k-points): 37 s on 16 vCPUs (AMD EPYC).", "r²SCAN DFPT permittivity and Born charges with their ground state (22 atoms, 24 k-points, further k-points of its own for the field's response): 28 s on 16 vCPUs (AMD EPYC).", "Together these used 1.8 vCPU-hours."]}}